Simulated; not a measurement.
{"formula": "C3H9ClN2O2", "space_group": "P2_1", "property": "electric field gradients and quadrupole couplings", "method": {"name": "r²SCAN+rVV10", "program": "dft", "known_error": "In our tests on 74 crystals, 83 quadrupole couplings of various elements lay typically 10% from the measured ones, and within 25% four times in five, though small ones can be far off."}, "notes": ["The gradients are for atoms at rest. Vzz is the tensor's principal value of largest size. A coupling is the size of eQVzz/h, for the isotope's tabulated quadrupole moment Q (Stone, IAEA, INDC(NDS)-0833, 2021). A site's number counts its element's sites in the structure's order.", "Our tests had no ²H, and no ¹⁴N in a molecule. Where water or a CH₃, NH₃ or NH₄ group turns, a measured coupling is an average, and can be far smaller.", "The remaining notes are on the crystal's structure and ground state.", "In a crystal of molecules, the gap in r²SCAN+rVV10 was typically 35 to 45% narrower than by G₀W₀ in our tests."], "caution": "Some of these results are doubtful; see the notes after them.", "values": {"sites": {"C1": {"Vzz_1e21_V_per_m2": 3.72, "asymmetry": 0.3}, "C2": {"Vzz_1e21_V_per_m2": 3.58, "asymmetry": 0.4}, "C3": {"Vzz_1e21_V_per_m2": 3.39, "asymmetry": 0.47}, "H1": {"Vzz_1e21_V_per_m2": 2.48, "asymmetry": 0.08, "isotope": "2H", "quadrupole_coupling_size_MHz": 0.172, "highest_NQR_line_MHz": 0.132}, "H2": {"Vzz_1e21_V_per_m2": 2.59, "asymmetry": 0.06, "isotope": "2H", "quadrupole_coupling_size_MHz": 0.179, "highest_NQR_line_MHz": 0.137}, "H3": {"Vzz_1e21_V_per_m2": 3.53, "asymmetry": 0.19, "isotope": "2H", "quadrupole_coupling_size_MHz": 0.244, "highest_NQR_line_MHz": 0.195}, "H4": {"Vzz_1e21_V_per_m2": 3.01, "asymmetry": 0.01, "isotope": "2H", "quadrupole_coupling_size_MHz": 0.208, "highest_NQR_line_MHz": 0.157}, "H5": {"Vzz_1e21_V_per_m2": 3.45, "asymmetry": 0.17, "isotope": "2H", "quadrupole_coupling_size_MHz": 0.238, "highest_NQR_line_MHz": 0.189}, "H6": {"Vzz_1e21_V_per_m2": 3.27, "asymmetry": 0.17, "isotope": "2H", "quadrupole_coupling_size_MHz": 0.226, "highest_NQR_line_MHz": 0.179}, "H7": {"Vzz_1e21_V_per_m2": 2.59, "asymmetry": 0.06, "isotope": "2H", "quadrupole_coupling_size_MHz": 0.179, "highest_NQR_line_MHz": 0.137}, "H8": {"Vzz_1e21_V_per_m2": 2.59, "asymmetry": 0.02, "isotope": "2H", "quadrupole_coupling_size_MHz": 0.179, "highest_NQR_line_MHz": 0.135}, "H9": {"Vzz_1e21_V_per_m2": 2.75, "asymmetry": 0.02, "isotope": "2H", "quadrupole_coupling_size_MHz": 0.19, "highest_NQR_line_MHz": 0.143}, "O1": {"Vzz_1e21_V_per_m2": -13.8, "asymmetry": 0.42, "isotope": "17O", "quadrupole_coupling_size_MHz": 8.53, "highest_NQR_line_MHz": 2.48}, "O2": {"Vzz_1e21_V_per_m2": -16.2, "asymmetry": 0.98, "isotope": "17O", "quadrupole_coupling_size_MHz": 10.0, "highest_NQR_line_MHz": 2.66}, "N1": {"Vzz_1e21_V_per_m2": -6.77, "asymmetry": 0.2, "isotope": "14N", "quadrupole_coupling_size_MHz": 3.35, "highest_NQR_line_MHz": 2.68}, "N2": {"Vzz_1e21_V_per_m2": 2.19, "asymmetry": 0.2, "isotope": "14N", "quadrupole_coupling_size_MHz": 1.08, "highest_NQR_line_MHz": 0.868}, "Cl": {"Vzz_1e21_V_per_m2": -2.38, "asymmetry": 0.33, "Vzz_axis": "at 74° to the line to its nearest atom, an H", "isotope": "35Cl", "quadrupole_coupling_size_MHz": 4.71, "highest_NQR_line_MHz": 2.4}}}, "structure": {"cell": {"a": 7.686, "b": 4.993, "c": 8.05, "beta": 96.24}, "sites": [["C", "2a", 0.0322, 0, 0.3069], ["C", "2a", 0.1187, 0.3043, 0.7297], ["C", "2a", 0.1795, 0.2782, 0.9147], ["H", "2a", 0.0773, 0.1065, 0.6832], ["H", "2a", 0.0674, 0.2119, 0.9777], ["H", "2a", 0.1972, 0.7391, 0.2055], ["H", "2a", 0.2201, 0.4044, 0.5113], ["H", "2a", 0.3401, 0.4901, 0.0651], ["H", "2a", 0.2899, 0.0419, 0.279], ["H", "2a", 0.2803, 0.1226, 0.9315], ["H", "2a", 0.3629, 0.2489, 0.6491], ["H", "2a", 0.3163, 0.5747, 0.6762], ["O", "2a", 0.0104, 0.22, 0.3722], ["O", "2a", 0.2447, 0.5285, 0.9773], ["N", "2a", 0.1855, 0.9153, 0.2652], ["N", "2a", 0.2641, 0.3918, 0.6361], ["Cl", "2a", 0.5168, 0.8972, 0.7035]], "relaxed_in": "r²SCAN+rVV10", "starting_structure": "a measured one from the Crystallography Open Database"}, "ground_state": {"method": "r²SCAN+rVV10", "program": "dft", "energy_above_hull_meV_per_atom": 132, "magnetic_order": "none"}, "notes_on_the_results": {"notes": ["By Löwdin's projections, Cl's p orbital along the axis of Vzz holds 1.93 electrons, and the two across it 1.87 each on average. These counts move charge from anions to cations, so they compare only between sites with like neighbours, and to about 0.03 electron. In our tests an imbalance of under 0.2 electron followed the gradient poorly.", "Where the asymmetry is near 1, Vzz's sign and axis say little.", "The remaining notes are on the crystal's structure and ground state.", "The crystal's relaxation moved far from the starting structure."]}, "run_times": {"this_property": ["r²SCAN+rVV10 single point with electric field gradients (34 atoms, 120 k-points): 15 s on 16 vCPUs (AMD EPYC).", "r²SCAN+rVV10 single point (34 atoms, 120 k-points): 17 s on 16 vCPUs (AMD EPYC).", "Together these used 8.5 vCPU-minutes."]}}